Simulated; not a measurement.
{"formula": "ZrTiZnAl", "space_group": "P4mm", "property": "plasma frequency and Fermi velocity", "method": {"name": "r²SCAN", "program": "The DFT code and BoltzTraP2 26.3.1", "known_error": "In our tests on 28 metals, its plasma frequencies missed the measured ones by 13% in the median and were mostly too high, most of all in the magnets Fe and FeSn, at 1.7 and 2.6 times the measured."}, "notes": ["BoltzTraP2 interpolated the bands from 654 irreducible k-points. The sums over the Fermi surface are at 300 K, without spin–orbit coupling. The plasma frequency is Drude's, unscreened. All electrons are taken to have one mean free path λ, which isn't calculated. Correlations that make electrons heavier are left out.", "These are the figures of the magnetic order that is given, and can change much with that order.", "The remaining notes are on the crystal's structure and ground state.", "r²SCAN can give a metal moments that are too large, or that the real one lacks, and can choose the wrong order."], "caution": "The crystal's structure or ground state is in some doubt; see the notes after the results.", "values": {"plasma_frequency_eV": 3.81, "rms_fermi_velocity_1e5_m_per_s": 4.07, "resistivity_times_mean_free_path_1e-16_ohm_m2": 14.5, "lowest_plasma_frequency_eV": 2.47, "highest_plasma_frequency_eV": 4.33, "resistivity_times_mean_free_path_along_best_axis_1e-16_ohm_m2": 11.5, "resistivity_times_mean_free_path_along_worst_axis_1e-16_ohm_m2": 29.4, "spin_polarisation_of_current_percent": 6}, "structure": {"cell": {"a": 2.947, "c": 7.969}, "sites": [["Zr", "1a", 0, 0, 0], ["Ti", "1a", 0, 0, 0.4916], ["Zn", "1b", 0.5, 0.5, 0.2584], ["Al", "1b", 0.5, 0.5, 0.7344]], "relaxed_in": "r²SCAN", "starting_structure": "a calculated one from the Alexandria database"}, "ground_state": {"method": "r²SCAN", "program": "dft", "energy_above_hull_meV_per_atom": 70, "magnetic_order": "ferromagnetic", "kind_of_order_is_decided_in_this_method": false}, "notes_on_the_results": {"notes": ["The plasma frequency is 4.33 eV in the ab plane and 2.47 along c, with a root mean square of 3.81.", "The resistivity times λ is 11.5 × 10⁻¹⁶ Ω m² in the ab plane and 29.4 along c, with a harmonic mean of 14.5.", "The mean plasma frequency is 2.78 eV for the majority spin and 2.61 eV for the minority spin, which add in squares. In these sums the two spins have 0.33 and 0.25 states per eV and atom, with root-mean-square velocities of 3.93 and 4.26 × 10⁵ m/s. With one relaxation time, the current's spin polarisation is 6%, in favour of the majority spin.", "The remaining notes are on the crystal's structure and ground state.", "The magnetic order is undecided, since the lowest states are too close to rank with confidence."]}, "run_times": {"this_property": ["r²SCAN single point with band energies, 5 runs (4 atoms, 3,072 k-points, spin-polarised): from 16 s (bands at 654 k-points) to 26 s (bands at 270 k-points) on 16 vCPUs (AMD EPYC), summing to 97 s.", "BoltzTraP2, band interpolation and Boltzmann transport, 3 runs (4 atoms): from 7 s (8 bands, 105 irreducible k-points) to 10 s (10 bands, 654 irreducible k-points) on 4 vCPUs (AMD EPYC), summing to 24 s.", "Together these used 27 vCPU-minutes."]}}